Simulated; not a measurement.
{"formula": "Mg2InGa5", "space_group": "Pbam", "property": "plasma frequency and Fermi velocity", "method": {"name": "r²SCAN", "program": "The DFT code and BoltzTraP2 26.3.1", "known_error": "In our tests on 28 metals, its plasma frequencies missed the measured ones by 13% in the median and were mostly too high, most of all in the magnets Fe and FeSn, at 1.7 and 2.6 times the measured."}, "notes": ["The sums over the Fermi surface are at 300 K, without spin–orbit coupling. The plasma frequency is Drude's, unscreened. All electrons are taken to have one mean free path λ, which isn't calculated. Correlations that make electrons heavier are left out."], "caution": "Some of these results are doubtful; see the notes after them.", "values": {"plasma_frequency_eV": 8.3, "rms_fermi_velocity_1e5_m_per_s": 12.3, "resistivity_times_mean_free_path_1e-16_ohm_m2": 9.35, "lowest_plasma_frequency_eV": 8.16, "highest_plasma_frequency_eV": 8.45, "resistivity_times_mean_free_path_along_best_axis_1e-16_ohm_m2": 8.83, "resistivity_times_mean_free_path_along_worst_axis_1e-16_ohm_m2": 9.66}, "structure": {"cell": {"a": 6.011, "b": 11.816, "c": 4.267}, "sites": [["Mg", "4g", 0.2359, 0.3702, 0], ["In", "2b", 0, 0, 0.5], ["Ga", "2d", 0, 0.5, 0.5], ["Ga", "4g", 0.2504, 0.6273, 0], ["Ga", "4h", 0.015, 0.7453, 0.5]], "relaxed_in": "r²SCAN", "starting_structure": "a calculated one from the Alexandria database"}, "ground_state": {"method": "r²SCAN", "program": "dft", "energy_above_hull_meV_per_atom": 92, "magnetic_order": "none"}, "notes_on_the_results": {"notes": ["The plasma frequency is 8.45 eV along c, 8.29 along a and 8.16 along b, with a root mean square of 8.30. On their own k-mesh, these sums have 0.33 states per eV and atom at the Fermi level.", "The resistivity times λ is 8.83 × 10⁻¹⁶ Ω m² along c, 9.61 along a and 9.66 along b, with a harmonic mean of 9.35.", "A check of the slopes at some points suggests that the interpolation makes the plasma frequency about 3% too low."]}, "run_times": {"this_property": ["r²SCAN single point with band energies, 25 runs (16 atoms, 140 k-points): from 13 s (bands at 138 k-points) to 2.2 min (bands at 1,705 k-points) on 16 vCPUs (AMD EPYC), summing to 24 min.", "BoltzTraP2, band interpolation and Boltzmann transport, 5 runs (16 atoms): from 8 s (9 bands, 54 irreducible k-points) to 40 s (10 bands, 2,112 irreducible k-points) on 4 vCPUs (AMD EPYC), summing to 1.7 min.", "BoltzTraP2, band interpolation and Boltzmann transport, 2 runs (16 atoms, 10 bands): 1.8 min (5,745 irreducible k-points) and 21 min (15,345 irreducible k-points) on 32 vCPUs (AMD EPYC).", "Together these used 19 vCPU-hours."]}}